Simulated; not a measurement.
{"series": "The ions of RhL (L neutral), in the gas", "what_changes": "the ligand L", "about": "These values are gathered from the members' own records, and the series may have further members that aren't given here. A pair of members is compared in the methods that have both. The methods disagree on it if two put it in opposite orders, each by more than any stated margin, and it's otherwise too close to tell if one is within that margin. Signs are counted likewise. A percentage is null where the mean size is within the margin. Agreement between methods doesn't show that they're right.", "quantities": [{"quantity": "the vertical ionisation energy, in eV", "methods_and_checks": ["Single points in PySCF, in a triple-zeta basis with diffuse functions (quadruple zeta for CCSD(T)), on ωB97X-D3(BJ) structures, with a shared spin–orbit shift and, unless the value is vertical, zero-point energy. A member may never have been made. The check that follows covers only the members that are marked as within it. On 24 measured vertical ionisation energies of transition metals' compounds (d⁰ and d¹⁰ halides and oxides, metallocenes and two carbonyls), ωB97M-V is off by a mean of 0.22 eV (2.3%), which passes the limit of 5% that was set beforehand, as do its trends."], "members": [{"member": "Rh(cod) (L = cod, 1,5-cyclooctadiene)", "ωB97M-V": 6.0, "PBE0-D3(BJ)": 6.01, "r²SCAN-D4": 6.0, "B2GP-PLYP-D3(BJ)": 6.09}, {"member": "Rh(chd) (L = chd, 1,3-cyclohexadiene)", "ωB97M-V": 5.93, "PBE0-D3(BJ)": 5.93, "r²SCAN-D4": 5.89, "B2GP-PLYP-D3(BJ)": 5.83, "CCSD(T)": 5.87}, {"member": "Rh(C4H6) (L = C4H6, butadiene)", "ωB97M-V": 6.41, "PBE0-D3(BJ)": 6.45, "r²SCAN-D4": 6.44, "B2GP-PLYP-D3(BJ)": 6.36, "CCSD(T)": 6.35}, {"member": "Rh(C2H4) (L = C2H4, ethylene)", "ωB97M-V": 7.21, "PBE0-D3(BJ)": 7.19, "r²SCAN-D4": 7.21, "B2GP-PLYP-D3(BJ)": 7.32, "CCSD(T)": 7.29}, {"member": "Rh(CO) (L = CO, carbonyl)", "ωB97M-V": 7.88, "PBE0-D3(BJ)": 7.89, "r²SCAN-D4": 7.95, "B2GP-PLYP-D3(BJ)": 8.08, "CCSD(T)": 7.97}, {"member": "Rh(NO) (L = NO, nitrosyl)", "note": "The double hybrid lies 1.10 eV outside the other functionals' range for this value. Either side may be wrong, as where one determinant describes a species badly. In the reference determinant of B2GP-PLYP-D3(BJ), Rh(NO)⁺ at the neutral's structure is a mixture of spins (⟨S²⟩ is 1.26, against 0.75 for a pure doublet), which makes B2GP-PLYP-D3(BJ) less sure. Its own record has more doubts.", "ωB97M-V": 8.0, "PBE0-D3(BJ)": 8.07, "r²SCAN-D4": 8.18, "B2GP-PLYP-D3(BJ)": 9.27, "CCSD(T)": 8.28}, {"member": "Rh(N2) (L = N2, dinitrogen)", "ωB97M-V": 7.36, "PBE0-D3(BJ)": 7.41, "r²SCAN-D4": 7.54, "B2GP-PLYP-D3(BJ)": 7.51, "CCSD(T)": 7.42}, {"member": "Rh(CNMe) (L = CNMe, methyl isocyanide)", "ωB97M-V": 6.56, "PBE0-D3(BJ)": 6.55, "r²SCAN-D4": 6.65, "B2GP-PLYP-D3(BJ)": 6.74, "CCSD(T)": 6.66}, {"member": "Rh(PF3) (L = PF3, trifluorophosphine)", "ωB97M-V": 8.14, "PBE0-D3(BJ)": 8.07, "r²SCAN-D4": 8.03, "B2GP-PLYP-D3(BJ)": 8.3, "CCSD(T)": 8.22}, {"member": "Rh(PH3) (L = PH3, phosphine)", "ωB97M-V": 7.03, "PBE0-D3(BJ)": 6.96, "r²SCAN-D4": 7.0, "B2GP-PLYP-D3(BJ)": 7.15, "CCSD(T)": 7.1}, {"member": "Rh(PMe3) (L = PMe3, trimethylphosphine)", "ωB97M-V": 6.29, "PBE0-D3(BJ)": 6.18, "r²SCAN-D4": 6.23, "B2GP-PLYP-D3(BJ)": 6.45, "CCSD(T)": 6.42}, {"member": "Rh(NH3) (L = NH3, ammine)", "note": "In the reference determinant of CCSD(T), Rh(NH3) is a mixture of spins (⟨S²⟩ is 1.18, against 0.75 for a pure doublet), which makes CCSD(T) less sure.", "ωB97M-V": 5.99, "PBE0-D3(BJ)": 5.95, "r²SCAN-D4": 6.04, "B2GP-PLYP-D3(BJ)": 6.03, "CCSD(T)": 6.03}], "agreement": {"margin": 0.05, "all methods": {"on_each_member's_sign": {"agree": 12, "disagree": 0}, "on_each_pair's_order": {"agree": 62, "disagree": 2, "too_close_to_tell": 2}}, "PBE0-D3(BJ) against ωB97M-V": {"on_each_member's_sign": {"agree": 12, "disagree": 0}, "on_each_pair's_order": {"agree": 63, "disagree": 0, "too_close_to_tell": 3}, "mean_difference": -0.0117, "mean_absolute_difference_as_percent_of_the_mean_size": 0.6, "mean_absolute_difference_in_changes_between_members_as_percent_of_their_mean_size": 6.6}, "r²SCAN-D4 against ωB97M-V": {"on_each_member's_sign": {"agree": 12, "disagree": 0}, "on_each_pair's_order": {"agree": 64, "disagree": 1, "too_close_to_tell": 1}, "mean_difference": 0.03, "mean_absolute_difference_as_percent_of_the_mean_size": 1.0, "mean_absolute_difference_in_changes_between_members_as_percent_of_their_mean_size": 10.9}, "B2GP-PLYP-D3(BJ) against ωB97M-V": {"on_each_member's_sign": {"agree": 12, "disagree": 0}, "on_each_pair's_order": {"agree": 63, "disagree": 2, "too_close_to_tell": 1}, "mean_difference": 0.194, "mean_absolute_difference_as_percent_of_the_mean_size": 3.2, "mean_absolute_difference_in_changes_between_members_as_percent_of_their_mean_size": 29.5}, "CCSD(T) against ωB97M-V": {"on_each_member's_sign": {"agree": 11, "disagree": 0}, "on_each_pair's_order": {"agree": 53, "disagree": 2}, "mean_difference": 0.0736, "mean_absolute_difference_as_percent_of_the_mean_size": 1.4, "mean_absolute_difference_in_changes_between_members_as_percent_of_their_mean_size": 10.3}}}, {"quantity": "the adiabatic ionisation energy, in eV", "methods_and_checks": ["Single points in PySCF, in a triple-zeta basis with diffuse functions (quadruple zeta for CCSD(T)), on ωB97X-D3(BJ) structures, with a shared spin–orbit shift and, unless the value is vertical, zero-point energy. A member may never have been made. Each ion has the lowest form that any start reached. Other isomers weren't searched for, and may lie lower. The check that follows covers only the members that are marked as within it. On 23 measured adiabatic ionisation energies of transition metals' compounds (small oxides, carbonyls, Cp compounds and three monofluorides), ωB97M-V is off by a mean of 0.22 eV (2.9%), which passes the limit of 5% that was set beforehand, as do its trends."], "members": [{"member": "Rh(cod) (L = cod, 1,5-cyclooctadiene)", "ωB97M-V": 5.95, "PBE0-D3(BJ)": 5.91, "r²SCAN-D4": 5.91, "B2GP-PLYP-D3(BJ)": 5.95}, {"member": "Rh(chd) (L = chd, 1,3-cyclohexadiene)", "ωB97M-V": 5.81, "PBE0-D3(BJ)": 5.76, "r²SCAN-D4": 5.73, "B2GP-PLYP-D3(BJ)": 5.59, "CCSD(T)": 5.72}, {"member": "Rh(C4H6) (L = C4H6, butadiene)", "ωB97M-V": 6.22, "PBE0-D3(BJ)": 6.19, "r²SCAN-D4": 6.16, "B2GP-PLYP-D3(BJ)": 6.02, "CCSD(T)": 6.12}, {"member": "Rh(C2H4) (L = C2H4, ethylene)", "ωB97M-V": 7.02, "PBE0-D3(BJ)": 7.1, "r²SCAN-D4": 7.17, "B2GP-PLYP-D3(BJ)": 7.2, "CCSD(T)": 7.19}, {"member": "Rh(CO) (L = CO, carbonyl)", "ωB97M-V": 7.68, "PBE0-D3(BJ)": 7.79, "r²SCAN-D4": 7.94, "B2GP-PLYP-D3(BJ)": 7.97, "CCSD(T)": 7.86}, {"member": "Rh(NO) (L = NO, nitrosyl)", "note": "ωB97M-V is 0.36 eV from CCSD(T) for this value, so the main value is unsure. In the reference determinant of CCSD(T), Rh(NO)⁺ is a mixture of spins (⟨S²⟩ is 0.92, against 0.75 for a pure doublet), which makes CCSD(T) less sure.", "ωB97M-V": 7.81, "PBE0-D3(BJ)": 7.9, "r²SCAN-D4": 8.05, "B2GP-PLYP-D3(BJ)": 8.29, "CCSD(T)": 8.17}, {"member": "Rh(N2) (L = N2, dinitrogen)", "ωB97M-V": 7.2, "PBE0-D3(BJ)": 7.37, "r²SCAN-D4": 7.57, "B2GP-PLYP-D3(BJ)": 7.41, "CCSD(T)": 7.31}, {"member": "Rh(CNMe) (L = CNMe, methyl isocyanide)", "ωB97M-V": 6.42, "PBE0-D3(BJ)": 6.51, "r²SCAN-D4": 6.67, "B2GP-PLYP-D3(BJ)": 6.68, "CCSD(T)": 6.6}, {"member": "Rh(PF3) (L = PF3, trifluorophosphine)", "ωB97M-V": 7.76, "PBE0-D3(BJ)": 7.72, "r²SCAN-D4": 7.77, "B2GP-PLYP-D3(BJ)": 7.94, "CCSD(T)": 7.85}, {"member": "Rh(PH3) (L = PH3, phosphine)", "ωB97M-V": 6.81, "PBE0-D3(BJ)": 6.8, "r²SCAN-D4": 6.88, "B2GP-PLYP-D3(BJ)": 6.97, "CCSD(T)": 6.93}, {"member": "Rh(PMe3) (L = PMe3, trimethylphosphine)", "ωB97M-V": 6.09, "PBE0-D3(BJ)": 6.0, "r²SCAN-D4": 6.07, "B2GP-PLYP-D3(BJ)": 6.28, "CCSD(T)": 6.26}, {"member": "Rh(NH3) (L = NH3, ammine)", "note": "In the reference determinant of CCSD(T), Rh(NH3) is a mixture of spins (⟨S²⟩ is 1.18, against 0.75 for a pure doublet), which makes CCSD(T) less sure.", "ωB97M-V": 6.0, "PBE0-D3(BJ)": 5.97, "r²SCAN-D4": 6.07, "B2GP-PLYP-D3(BJ)": 6.05, "CCSD(T)": 6.05}], "agreement": {"margin": 0.05, "all methods": {"on_each_member's_sign": {"agree": 12, "disagree": 0}, "on_each_pair's_order": {"agree": 60, "disagree": 2, "too_close_to_tell": 4}}, "PBE0-D3(BJ) against ωB97M-V": {"on_each_member's_sign": {"agree": 12, "disagree": 0}, "on_each_pair's_order": {"agree": 62, "disagree": 1, "too_close_to_tell": 3}, "mean_difference": 0.0208, "mean_absolute_difference_as_percent_of_the_mean_size": 1.0, "mean_absolute_difference_in_changes_between_members_as_percent_of_their_mean_size": 10.6}, "r²SCAN-D4 against ωB97M-V": {"on_each_member's_sign": {"agree": 12, "disagree": 0}, "on_each_pair's_order": {"agree": 62, "disagree": 1, "too_close_to_tell": 3}, "mean_difference": 0.102, "mean_absolute_difference_as_percent_of_the_mean_size": 2.0, "mean_absolute_difference_in_changes_between_members_as_percent_of_their_mean_size": 19.8}, "B2GP-PLYP-D3(BJ) against ωB97M-V": {"on_each_member's_sign": {"agree": 12, "disagree": 0}, "on_each_pair's_order": {"agree": 61, "disagree": 1, "too_close_to_tell": 4}, "mean_difference": 0.132, "mean_absolute_difference_as_percent_of_the_mean_size": 3.0, "mean_absolute_difference_in_changes_between_members_as_percent_of_their_mean_size": 25.4}, "CCSD(T) against ωB97M-V": {"on_each_member's_sign": {"agree": 11, "disagree": 0}, "on_each_pair's_order": {"agree": 52, "disagree": 1, "too_close_to_tell": 2}, "mean_difference": 0.113, "mean_absolute_difference_as_percent_of_the_mean_size": 2.2, "mean_absolute_difference_in_changes_between_members_as_percent_of_their_mean_size": 16.4}}}, {"quantity": "the adiabatic electron affinity, in eV"}, {"quantity": "the peak of the total cross section for ionisation by electrons, in Å²", "methods_and_checks": ["The binary-encounter-Bethe (BEB) model, on PySCF's Hartree–Fock orbitals with its threshold moved to DFT's ionisation energy, or on G₀W₀'s levels from ωB97X-D3(BJ). Both have core potentials beyond Ne. On 1 measured peak cross section of a transition metal's compound, BEB on Hartree–Fock's levels is off by 0.30 Å² (2.0%), but that is too few to judge."], "members": [{"member": "Rh(cod) (L = cod, 1,5-cyclooctadiene)", "BEB on Hartree–Fock's levels": 26.3, "BEB on G₀W₀'s levels": 31.5}, {"member": "Rh(chd) (L = chd, 1,3-cyclohexadiene)", "BEB on Hartree–Fock's levels": 20.8, "BEB on G₀W₀'s levels": 25.4}, {"member": "Rh(C4H6) (L = C4H6, butadiene)", "BEB on Hartree–Fock's levels": 16.1, "BEB on G₀W₀'s levels": 19.7}, {"member": "Rh(C2H4) (L = C2H4, ethylene)", "BEB on Hartree–Fock's levels": 12.5, "BEB on G₀W₀'s levels": 15.0}, {"member": "Rh(CO) (L = CO, carbonyl)", "BEB on Hartree–Fock's levels": 8.67, "BEB on G₀W₀'s levels": 10.4}, {"member": "Rh(NO) (L = NO, nitrosyl)", "BEB on Hartree–Fock's levels": 9.33, "BEB on G₀W₀'s levels": 11.2}, {"member": "Rh(N2) (L = N2, dinitrogen)", "note": "Hartree–Fock's electronic state is only partly like DFT's, so the sum on its levels is rougher than usual.", "BEB on Hartree–Fock's levels": 8.11, "BEB on G₀W₀'s levels": 11.3}, {"member": "Rh(CNMe) (L = CNMe, methyl isocyanide)", "BEB on Hartree–Fock's levels": 11.8, "BEB on G₀W₀'s levels": 15.9}, {"member": "Rh(PF3) (L = PF3, trifluorophosphine)", "BEB on Hartree–Fock's levels": 11.0, "BEB on G₀W₀'s levels": 13.3}, {"member": "Rh(PH3) (L = PH3, phosphine)", "BEB on Hartree–Fock's levels": 11.6, "BEB on G₀W₀'s levels": 13.9}, {"member": "Rh(PMe3) (L = PMe3, trimethylphosphine)", "note": "Hartree–Fock's electronic state is only partly like DFT's, so the sum on its levels is rougher than usual.", "BEB on Hartree–Fock's levels": 17.9, "BEB on G₀W₀'s levels": 23.5}, {"member": "Rh(NH3) (L = NH3, ammine)", "note": "In the reference determinant of CCSD(T), Rh(NH3) is a mixture of spins (⟨S²⟩ is 1.18, against 0.75 for a pure doublet), which makes CCSD(T) less sure.", "BEB on Hartree–Fock's levels": 11.3, "BEB on G₀W₀'s levels": 14.1}], "agreement": {"BEB on G₀W₀'s levels against BEB on Hartree–Fock's levels": {"on_each_member's_sign": {"agree": 12, "disagree": 0}, "on_each_pair's_order": {"agree": 62, "disagree": 4}, "mean_difference": 3.32, "mean_absolute_difference_as_percent_of_the_mean_size": 24.1, "mean_absolute_difference_in_changes_between_members_as_percent_of_their_mean_size": 25.4}}}, {"quantity": "the mean static electronic polarisability, in Å³", "methods_and_checks": ["ωB97M-V without its VV10 term, in PySCF, with all electrons in x2c-TZVPPall and diffuse functions. The polarisability is the electronic part alone, from the dipole in small static fields. The check that follows covers only the members that are marked as within it. On 16 measured polarisabilities (of hydrides, halides, three metallocenes and OsO4), ωB97M-V is off by a mean of 0.31 Å³ (3.6%), which passes the limit of 6% that was set beforehand, as do its trends."], "members": [{"member": "Rh(cod) (L = cod, 1,5-cyclooctadiene)", "ωB97M-V": 18.3}, {"member": "Rh(chd) (L = chd, 1,3-cyclohexadiene)", "ωB97M-V": 15.1}, {"member": "Rh(C4H6) (L = C4H6, butadiene)", "ωB97M-V": 12.2}, {"member": "Rh(C2H4) (L = C2H4, ethylene)", "ωB97M-V": 8.65}, {"member": "Rh(CO) (L = CO, carbonyl)", "ωB97M-V": 7.67}, {"member": "Rh(NO) (L = NO, nitrosyl)", "ωB97M-V": 7.01}, {"member": "Rh(N2) (L = N2, dinitrogen)", "ωB97M-V": 7.78}, {"member": "Rh(CNMe) (L = CNMe, methyl isocyanide)", "ωB97M-V": 11.9}, {"member": "Rh(PF3) (L = PF3, trifluorophosphine)", "ωB97M-V": 8.91}, {"member": "Rh(PH3) (L = PH3, phosphine)", "ωB97M-V": 10.2}, {"member": "Rh(PMe3) (L = PMe3, trimethylphosphine)", "ωB97M-V": 16.7}, {"member": "Rh(NH3) (L = NH3, ammine)", "note": "In the reference determinant of CCSD(T), Rh(NH3) is a mixture of spins (⟨S²⟩ is 1.18, against 0.75 for a pure doublet), which makes CCSD(T) less sure.", "ωB97M-V": 9.39}]}]}